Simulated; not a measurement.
{"formula": "Pd5AuAl", "space_group": "P4/mmm", "property": "electric field gradients and quadrupole couplings", "method": {"name": "r²SCAN", "program": "our DFT code", "known_error": "These runs use's own PAW data, which differ from the ground state's."}, "notes": ["The gradients are for atoms at rest. Vzz is the tensor's principal value of largest size. A coupling is the size of eQVzz/h, for the isotope's tabulated quadrupole moment Q (Stone, IAEA, INDC(NDS)-0833, 2021). A site's number counts its element's sites in the structure's order.", "Spin–orbit coupling is left out, which can move the gradients at and beside Au. In our tests it moved some heavy elements' by next to nothing, and Bi's in Bi₂Se₃ by over half."], "caution": "Some of these results are doubtful; see the notes after them.", "structure": {"cell": {"a": 3.997, "c": 6.91}, "sites": [["Pd", "1a", 0, 0, 0], ["Pd", "4i", 0, 0.5, 0.2893], ["Au", "1c", 0.5, 0.5, 0], ["Al", "1b", 0, 0, 0.5]], "relaxed_in": "r²SCAN", "starting_structure": "a calculated one from the Alexandria database"}, "values": {"sites": {"Pd1": {"Vzz_1e21_V_per_m2": null}, "Pd2": {"Vzz_1e21_V_per_m2": -1.82, "asymmetry": 0.96, "isotope": "105Pd", "quadrupole_coupling_size_MHz": 29.1, "highest_NQR_line_MHz": 7.75}, "Au": {"Vzz_1e21_V_per_m2": 1.93, "asymmetry": 0.0, "Vzz_axis": "along c", "isotope": "197Au", "quadrupole_coupling_size_MHz": 25.5, "highest_NQR_line_MHz": 12.7}, "Al": {"Vzz_1e21_V_per_m2": -0.03}}}, "ground_state": {"method": "r²SCAN", "program": "our DFT code", "energy_above_hull_meV_per_atom": 81, "magnetic_order": "none"}, "notes_on_the_results": {"notes": ["In 10²¹ V/m², Vzz comes out as +0.24 (asymmetry 0.00) at Pd1. That isn't given as a value, since it changes much with the k-points.", "At Au, a coarser mesh of k-points changes the gradient by 9%.", "By Löwdin's projections in our DFT code, Au's d orbitals hold 9.69 electrons, and dxy + dx²−y² − (dxz + dyz)/2 − dz² is 0.00, with z along the axis of Vzz. These counts move charge from anions to cations, so they compare only between sites with like neighbours, and to about 0.03 electron. A positive imbalance makes Vzz more positive, but uneven p orbitals, which aren't counted, often outweigh it.", "The gradient at Pd2 is what is left of large parts that cancel. In our repeats of gradients over 0.3 × 10²¹ V/m² that passed our other checks, our DFT code's and VASP's sizes differed by over a quarter at 3 of 36 sites of Pd.", "The gradient at Au is less sure than the known error says. Those of linear gold(I) were 11 to 38% too small, and those of square-planar gold(III) up to 1.9 mm/s off, most of all where the measured one is near zero.", "At Pd2 and Al, a coarser mesh of k-points may change the gradient by up to a quarter, or by 0.04 × 10²¹ V/m² where it is small.", "At Al the asymmetry comes out as 0.00, and 27Al's coupling and highest NQR line as 0.089 and 0.027 MHz. Only Vzz is given as a value, and it shows only that the gradient is near zero, since in a metal so small a one may be mostly the k-mesh's noise.", "Where the asymmetry is near 1, Vzz's sign and axis say little."]}, "run_times": {"this_property": ["Our DFT code, r²SCAN single point with electric field gradients (7 atoms, 3,584 k-points): 36 s on 4 vCPUs (Intel Xeon).", "Our DFT code, r²SCAN single point with electric field gradients on a coarser k-mesh as a check (7 atoms, 1,690 k-points): 29 s on 4 vCPUs (Intel Xeon).", "Our DFT code, r²SCAN single point (7 atoms, 810 k-points): 21 s on 4 vCPUs (Intel Xeon).", "Together these used 5.7 vCPU-minutes."]}}